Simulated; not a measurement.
{"formula": "C28H30MnN6O8S2", "space_group": "P-1", "property": "magnetocrystalline anisotropy and orbital moments", "method": {"name": "r²SCAN with spin–orbit coupling, in the projected form, by second variation", "program": "dft", "known_error": "On insulators with first-row d³ or high-spin d⁵ ions in our tests, it missed the measured anisotropy by up to 0.35 meV per magnetic atom. On eight of those in the DFT code, second variation missed by up to 0.13 meV, which was half of that crystal's measured value, and gave the wrong sign for one with a tiny anisotropy. r²SCAN has no unique form for spins that can tilt. On 60 random magnets with small cells, in the DFT code but with older PAW data and coarser k-meshes, the spin–orbit part in its multicollinear form, which we trust less, differed from the projected form's by a median of 21%, and had the other sign for 6. In the projected form, second variation came within 10% of self-consistent runs for 56 of the 58 of those that had both."}, "notes": ["These values belong to the calculated collinear order, which may well not be the real one, and another order would have others.", "The anisotropy is for 0 K, and includes the dipolar energy.", "The remaining notes are on the crystal's structure and ground state.", "Without a U, the gap in r²SCAN+rVV10 of a compound with moments on an open d shell can be several times too narrow.", "r²SCAN+rVV10 can choose the wrong magnetic order, or give one to a crystal that really has none."], "caution": "Some of these results are doubtful; see the notes after them.", "values": {"anisotropy_constant_MJ_per_m3": 0.0049, "anisotropy_energy_meV_per_magnetic_atom": 0.023, "easy_axis": "[1 −0.48 0.04]", "hard_axis": "[0.65 1 0.34]", "direction_is_clear_of_the_known_error": false, "spin_magnetisation_T": 0.08}, "structure": {"cell": {"a": 6.948, "b": 7.762, "c": 14.695, "alpha": 102.64, "beta": 100.03, "gamma": 92.6}, "sites": [["N", "2i", 0.0603, 0.0985, 0.8726], ["N", "2i", 0.0772, 0.6516, 0.4151], ["N", "2i", 0.1165, 0.2524, 0.0932], ["H", "2i", 0.0407, 0.358, 0.9394], ["H", "2i", 0.0689, 0.4785, 0.7983], ["H", "2i", 0.0803, 0.8475, 0.7933], ["H", "2i", 0.1122, 0.9454, 0.6471], ["H", "2i", 0.1394, 0.1755, 0.5672], ["H", "2i", 0.218, 0.3944, 0.6367], ["H", "2i", 0.2912, 0.6451, 0.9438], ["H", "2i", 0.2793, 0.9324, 0.2875], ["H", "2i", 0.3416, 0.8861, 0.0895], ["H", "2i", 0.3454, 0.1848, 0.4389], ["H", "2i", 0.3727, 0.8204, 0.8955], ["H", "2i", 0.4305, 0.7136, 0.1918], ["H", "2i", 0.4643, 0.0844, 0.2724], ["H", "2i", 0.4701, 0.0812, 0.6643], ["H", "2i", 0.5271, 0.7635, 0.9913], ["Mn", "1a", 0, 0, 0], ["C", "2i", 0.0573, 0.2714, 0.8729], ["C", "2i", 0.0733, 0.3376, 0.7942], ["C", "2i", 0.0816, 0.9866, 0.7923], ["C", "2i", 0.0939, 0.2202, 0.7107], ["C", "2i", 0.0987, 0.0419, 0.7104], ["C", "2i", 0.1061, 0.2833, 0.6219], ["C", "2i", 0.1041, 0.4729, 0.408], ["C", "2i", 0.2439, 0.7607, 0.4645], ["C", "2i", 0.2411, 0.3382, 0.1528], ["C", "2i", 0.3102, 0.4661, 0.4545], ["C", "2i", 0.3747, 0.7747, 0.9606], ["C", "2i", 0.3948, 0.6401, 0.4888], ["C", "2i", 0.4118, 0.3197, 0.4646], ["C", "2i", 0.4295, 0.9477, 0.2757], ["O", "2i", 0.0225, 0.6473, 0.6273], ["O", "2i", 0.255, 0.9214, 0.4829], ["O", "2i", 0.2914, 0.9024, 0.0249], ["O", "2i", 0.4528, 0.8369, 0.1879], ["S", "2i", 0.4114, 0.4549, 0.2364]], "relaxed_in": "r²SCAN+rVV10", "starting_structure": "a measured one from the Crystallography Open Database"}, "ground_state": {"method": "r²SCAN+rVV10", "program": "dft", "energy_above_hull_meV_per_atom": 219, "magnetic_order": "ferromagnetic", "kind_of_order_is_decided_in_this_method": false}, "notes_on_the_results": {"notes": ["Spin–orbit coupling is added to the collinear state by second variation. In r²SCAN the spin moments within atomic spheres are Mn 4.18 μB. Without spin–orbit coupling, and on a rough k-mesh, the gap is about 0.1 eV.", "The easiest direction comes out as [1 −0.48 0.04]. Spins along [−0.44 −0.55 1] cost 0.0230 meV per magnetic atom more, and along [0.65 1 0.34], the hardest, 0.0294. The barrier between the first two is K = 0.0049 MJ/m³, to within about 0.0009 from the k-points and their smearing. K is less than semilocal functionals usually miss by in an insulator, so which direction is easier isn't settled.", "In meV per magnetic atom, the energy along [−0.44 −0.55 1] less that along [1 −0.48 0.04] is made of +0.0096 from spin–orbit coupling in second variation and +0.0135 from the dipolar fields between the atoms (without a sample's shape). Half the change in each element's spin–orbit energy is N −0.0009, H +0.0000, Mn +0.0139, C +0.0003, O −0.0065, S +0.0030. That splits what two elements cause together equally between them, and would add up to the first part if second order were exact.", "Orbital moments projected on orthogonalised (Löwdin) atomic orbitals are all under 0.002 μB.", "The anisotropy field 2|K|/M would be 0.159 T and the hardness 1.02, but no field, magnetic hardness or energy product is given as a value, since K's sign isn't settled.", "The dipolar part is summed over the spin density of the run without spin–orbit coupling. It leaves out each atom's field on itself, taking an atom to be all the points that lie nearest to it. With touching spheres as the atoms, it would be +0.0100 meV per magnetic atom, in place of +0.0135.", "In its projected form, r²SCAN sees the spin density only along the direction that is being tested, so a tilt of the spins away from that direction has no exchange field.", "The finest k-mesh has 192 points, with a smearing of 0.05 eV. The directions are compared by their free energies at that smearing. Summing the second variation by tetrahedra, which have no smearing but converge more slowly with the k-mesh, would make the whole energy along [−0.44 −0.55 1] less that along [1 −0.48 0.04] +0.0146 meV per magnetic atom, in place of +0.0230. The PAW data and the cutoff, of 594 eV, are the defaults of the DFT code.", "The remaining notes are on the crystal's structure and ground state.", "The magnetic order is undecided, since the lowest states are too close to rank with confidence."]}, "run_times": {"this_property": ["r²SCAN single point (75 atoms, 24 k-points, spin-polarised): 76 s on 8 vCPUs (Intel Xeon).", "NumPy and SciPy, dipolar sum over the spin density: 2.1 min on 8 vCPUs (Intel Xeon).", "r²SCAN single point with force-theorem magnetic anisotropy, continued from the converged state, 2 runs (75 atoms, 24 k-points, spin-polarised): 3.9 min and 9.4 min (192-point k-mesh for the non-self-consistent bands) on 8 vCPUs (Intel Xeon).", "Together these used 2.2 vCPU-hours."]}}